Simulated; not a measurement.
{"formula": "AgInSe2", "space_group": "I-42d", "property": "second-order optical susceptibility", "method": {"name": "r²SCAN perturbation theory to third order, for the electrons at low frequency with the ions held, on the structure from r²SCAN+rVV10", "program": "The DFT code, with our own scripts for the figures over directions", "known_error": "The error of these figures isn't known, since our tests against measurement counted no such run."}, "notes": ["The response has local fields but no excitons, and keeps r²SCAN's own gap, which is about 0.4 eV on its k-mesh, though a mesh can miss the band edges.", "A direction in square brackets is a lattice vector's.", "The remaining notes are on the crystal's structure and ground state.", "r²SCAN+rVV10 puts Cu's and Ag's filled d levels too high, so such a compound's gap is typically 0.6 to 1.1 eV too narrow, and can close."], "caution": "Some of these results are doubtful; see the notes after them.", "values": {"powder_d_pm_per_V": null, "largest_d_with_pump_and_harmonic_polarised_alike_pm_per_V": null}, "structure": {"cell": {"a": 6.124, "c": 11.774}, "sites": [["Ag", "4a", 0, 0, 0], ["In", "4b", 0, 0, 0.5], ["Se", "8d", 0.2556, 0.25, 0.125]], "relaxed_in": "r²SCAN+rVV10", "starting_structure": "a measured one from the Crystallography Open Database"}, "ground_state": {"method": "r²SCAN+rVV10", "program": "dft", "energy_above_hull_meV_per_atom": 0, "magnetic_order": "none"}, "notes_on_the_results": {"notes": ["This run failed a check, so its figures are only in these notes, as calculated, and aren't given as values. In r²SCAN+rVV10 the least direct gap is only 0.36 eV, which is too small for us to rely on a response of third order. The program's own bound on the numerical error of its third-order response, in r²SCAN, stayed over a quarter of the largest entry on the meshes that were tried.", "d = χ⁽²⁾/2 in pm/V, with x, y and z along a, b and c: d₁₄ = +58.9, and symmetry gives the rest.", "Kurtz and Perry's root mean square over orientations, as for a powder, is 49.7 pm/V. With the pump and its harmonic polarised alike, d reaches 68.0 pm/V, along [221].", "The electrons' refractive index at low frequency is 2.881 for light polarised across c and 2.859 along it. Miller's ratio, the powder's d over the cube of the mean susceptibility of 7.26, is 0.130 pm/V.", "The k-points, the basis and the real-space grids leave an error of up to about 100% of the largest entry of χ⁽²⁾. That is the program's own bound, whose part from the k-points was 2 to 25 times the true error in our tests."]}, "run_times": {"this_property": ["r²SCAN DFPT Raman tensors and χ⁽²⁾ with their ground state, 2 runs (8 atoms): 30 min (5×5×5 k-mesh, 640-point k-mesh for the field's response in a reduced basis) and 46 min (4×4×4 k-mesh, 288-point k-mesh for the field's response in a reduced basis) on 16 vCPUs (AMD EPYC)."]}}